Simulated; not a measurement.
{"formula": "YPS", "space_group": "Pnma", "property": "Seebeck coefficient against doping and temperature", "of": {"carriers": "electrons"}, "method": {"name": "Boltzmann equation at a constant relaxation time, on HSE06's bands with spin–orbit coupling, as our own script fitted them to its levels and r²SCAN's", "program": "The DFT code and BoltzTraP2 26.3.1", "known_error": "In our tests on 16 doped crystals with gaps under 1 eV in r²SCAN, it missed 66 measured coefficients by 20 μV/K in the median, and nine in ten by under 70. Our checks add no k-points between the lines that a note describes, so a value can occasionally be off by several times what they show, above all where many bands cross near an edge, as in a supercell."}, "notes": ["Each mass is that of one parabolic band with as many electrons and the same conductivity or Seebeck coefficient. Those are of the electrons alone, and count the undoped crystal's own among them.", "While one sign of carrier conducts, the coefficient depends on how the relaxation time changes with energy, and not on its length. The second set of values has scattering in proportion to the density of states, which in doped crystals missed measurements by more, nearly always falling short, and sometimes had the wrong sign.", "The highest power factor is sought among the dopings of 10¹⁷ to 10²¹ per cm³ that give the coefficient the carriers' own sign, and leave the Fermi level within 0.5 eV of the gap.", "Doping only moves the Fermi level in the static crystal's bands, which is crude at 10²¹ per cm³. Phonon drag and polarons are left out, and whether the crystal can be so doped or so heated isn't calculated."], "caution": "Some of these results are doubtful; see the notes after them.", "structure": {"cell": {"a": 5.378, "b": 5.335, "c": 16.744}, "sites": [["Y", "4c", 0.0124, 0.25, 0.147], ["Y", "4c", 0.4855, 0.25, 0.8619], ["P", "8d", 0.2043, 0.5386, 0.9972], ["S", "4c", 0.0089, 0.25, 0.3162], ["S", "4c", 0.4867, 0.25, 0.6888]], "relaxed_in": "r²SCAN", "starting_structure": "a calculated one from the Materials Project"}, "values": {"net_doping_per_cm3": [1e+18, 1e+19, 1e+20, 1e+21], "seebeck_coefficient_microvolt_per_K": {"300 K": [-479, -281, -96, -18], "600 K": [-548, -350, -158, -39], "900 K": [-481, -392, -201, -63]}, "seebeck_coefficient_with_scattering_by_density_of_states_microvolt_per_K": {"300 K": [-468, -270, -81, -13], "600 K": [-528, -330, -136, -18], "900 K": [-519, -367, -173, -23]}, "seebeck_coefficient_by_axis_microvolt_per_K": {"a": {"300 K": [-480, -282, -95, -15], "600 K": [-546, -348, -156, -32], "900 K": [-521, -389, -196, -49]}, "b": {"300 K": [-474, -276, -94, -27], "600 K": [-546, -349, -161, -66], "900 K": [-370, -396, -211, -110]}, "c": {"300 K": [null, null, null, null], "600 K": [null, null, null, null], "900 K": [null, -486, -296, null]}}, "conductivity_over_relaxation_time_1e18_per_ohm_m_s": {"300 K": [0.091, 0.9, 8.8, 76], "600 K": [0.088, 0.88, 8.6, 75], "900 K": [0.13, 0.86, 8.4, 74]}, "conductivity_over_relaxation_time_by_axis_1e18_per_ohm_m_s": {"a": {"300 K": [0.23, 2.2, 22, 170], "600 K": [0.22, 2.2, 21, 170], "900 K": [0.31, 2.1, 20, 160]}, "b": {"300 K": [0.046, 0.45, 4.2, 45], "600 K": [0.043, 0.43, 4.2, 47], "900 K": [0.072, 0.43, 4.2, 50]}, "c": {"300 K": [null, null, null, null], "600 K": [null, null, null, null], "900 K": [0.011, 0.044, 0.53, null]}}, "undoped_seebeck_coefficient_microvolt_per_K": {"600 K": -507, "900 K": -389}, "undoped_seebeck_coefficient_with_scattering_by_density_of_states_microvolt_per_K": {"600 K": -757, "900 K": -539}, "undoped_seebeck_coefficient_by_axis_microvolt_per_K": {"a": {"600 K": -670, "900 K": -501}, "b": {"600 K": -176, "900 K": -141}, "c": {"600 K": 677, "900 K": 296}}, "undoped_conductivity_over_relaxation_time_1e18_per_ohm_m_s": {"600 K": 0.0028, "900 K": 0.084}, "undoped_conductivity_over_relaxation_time_by_axis_1e18_per_ohm_m_s": {"a": {"600 K": 0.0063, "900 K": 0.19}, "b": {"600 K": 0.0018, "900 K": 0.053}, "c": {"600 K": 0.00038, "900 K": 0.011}}, "undoped_carriers_of_each_sign_per_cm3": {"600 K": 2.6e+16, "900 K": 8.2e+17}, "fermi_level_above_the_conduction_band_bottom_eV": {"300 K": [-0.09, -0.02, 0.07, 0.48], "600 K": [-0.22, -0.1, 0.06, 0.48], "900 K": [-0.34, -0.18, 0.02, 0.46]}, "conductivity_mass_in_electron_masses": {"300 K": [0.31, 0.31, 0.32, 0.37], "600 K": [0.32, 0.32, 0.33, 0.38], "900 K": [0.33, 0.33, 0.34, 0.38]}, "seebeck_mass_in_electron_masses": {"300 K": [0.9, 0.88, 0.74, 0.59], "600 K": [0.76, 0.76, 0.71, 0.66], "900 K": [0.72, 0.71, 0.69, 0.72]}, "highest_power_factor_over_relaxation_time_1e10_W_per_m_K2_s": {"300 K": 9.7, "600 K": 22, "900 K": 36}, "doping_at_that_power_factor_per_cm3": {"300 K": 4e+19, "600 K": 1e+20, "900 K": 2e+20}, "seebeck_coefficient_at_that_power_factor_microvolt_per_K": {"300 K": -165, "600 K": -155, "900 K": -150}, "gap_of_these_bands_eV": 0.89}, "ground_state": {"method": "r²SCAN", "program": "dft", "energy_above_hull_meV_per_atom": 0, "magnetic_order": "none"}, "notes_on_the_results": {"notes": ["The bands are r²SCAN's, corrected by a fit to HSE06's own levels at 34 k-points. Near the edges the fit misses a point that is left out of it by about 3 meV, on average.", "The bands have a gap of 0.89 eV, against a gap of 0.52 eV in r²SCAN with spin–orbit coupling. HSE06 was made self-consistent on a thin k-mesh, which can widen a narrow gap by about 0.05 eV.", "The sums count the calculated bands' states within 1.2 eV of the band edges, with BoltzTraP2's limit on the Fermi function's argument (fd._FD_XMAX) set to 60. For the second set, our script finds the mean squared velocity at each energy in bins of 0.005 meV, on up to eight randomly shifted k-meshes.", "BoltzTraP2 interpolated the bands from 855 k-points that symmetry leaves distinct, and misses further points near the edges by about 1 meV. The crystal's lattice planes lie up to 16.7 Å apart, so each k-point near a band edge was put on a line of 16 across the zone, at right angles to those planes. As a check, the sums were repeated with lines of half as many, and with a Fourier series that is smoother from one line to the next, each time with other random shifts. That changes the given tables of Seebeck coefficients and conductivities by 5% or less, with a coefficient's size taken as at least 86 μV/K and at most 500. Any that it changes by over 5%, or doesn't give, is null, as is an axis's coefficient wherever its conductivity is. So is any mass or power factor that rests on one, or itself changes by over 10%, or whose best doping isn't settled. The values along an axis are null wherever it conducts under 2% as well as the best, since the fit's errors of a few meV can exceed the bands' own dispersion along it.", "The undoped crystal's own electrons and holes change the coefficient by 10 μV/K or more up to 10¹⁸ per cm³ at 900 K, and the second set's often at heavier doping and lower temperature too. Those values hang on the gap, and on giving electrons and holes the same relaxation time.", "The undoped values hang on the gap, and the coefficient above all on the assumption that electrons and holes have the same relaxation time. At 600 K they hold only for a perfect crystal, since a real one's defects can outnumber so few carriers. At 300 K so few carriers cross the gap that they aren't given.", "The values without an axis are for grains of all orientations side by side. It can conduct under 5% as well along c as it does at best, so the coefficient there is of little use, and a few carriers of the other sign can set it.", "The remaining notes are on the crystal's structure and ground state.", "At its size, the gap in r²SCAN is typically 20 to 40% too narrow, by our tests, and can be under half the real one."]}, "run_times": {"this_property": ["r²SCAN+SOC single point with band energies, 15 runs (24 atoms, 36 k-points): from 29 s (bands at 4 k-points) to 5.0 min (bands at 84 k-points) on 16 vCPUs, summing to 31 min.", "Gaussian-process model of a hybrid's correction to the bands, 3 runs: 2 s each on 4 vCPUs (AMD EPYC), summing to 6 s.", "HSE06+SOC single point with band energies, 3 runs (24 atoms, 9 k-points, light settings): from 2.4 min (bands at 9 k-points) to 3.0 min (bands at 12 k-points) on 32 vCPUs (AMD EPYC), summing to 8.3 min.", "BoltzTraP2, band interpolation and Boltzmann transport, 3 runs (24 atoms, 10 bands): from 16 s (536 irreducible k-points) to 21 s (855 irreducible k-points) on 4 vCPUs (Intel Xeon), summing to 55 s.", "Together these used 13 vCPU-hours."]}}